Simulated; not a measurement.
{"formula": "InVO4", "space_group": "P2/c", "property": "vacancy", "of": {"defect": "V vacancy", "charge": 0}, "method": {"name": "r²SCAN supercell, relaxed in a fixed cell", "program": "dft", "known_error": "In 25 pure metals the vacancy's energy was 0.3 eV from the measured one on average and up to 1.1 eV off, and five vacancies other than O's in compounds with a gap were 0.2 to 1.1 eV too low; no alloy or metallic compound was checked, and of magnetic compounds only two oxides, whose O vacancies were 0.3 and 0.9 eV too high."}, "notes": ["It is in a supercell of 96 atoms that repeats every 11.0 Å.", "In the compound the chemical potential of V is at most its element's, and wherever it is lower, the vacancy costs less by as much.", "Only the neutral defect was calculated, though in a crystal with a gap a charged one may cost less.", "The remaining notes are on the crystal's structure and ground state.", "A real form can lie above another if it is made at high pressure or temperature. DFT can also misrank two forms, as r²SCAN puts rutile above anatase, and hcp Co above bcc.", "The gap in r²SCAN is typically 20 to 30% too narrow, by our tests."], "values": {"formation_energy_with_its_atom_put_in_its_element_eV": 13.15, "the_same_with_no_atom_moved_eV": 16.93, "element_as": "bcc V (space group Im-3m)", "change_of_net_moment_muB": 1.0}, "structure": {"cell": {"a": 4.737, "b": 5.632, "c": 4.942, "beta": 92.15}, "sites": [["In", "2e", 0, 0.2005, 0.25], ["V", "2f", 0.5, 0.6809, 0.25], ["O", "4g", 0.2515, 0.1235, 0.611], ["O", "4g", 0.2897, 0.4032, 0.0441]], "relaxed_in": "r²SCAN", "starting_structure": "a calculated one from the Materials Project"}, "ground_state": {"method": "r²SCAN", "program": "dft", "energy_above_hull_meV_per_atom": 57, "magnetic_order": "none"}, "notes_on_the_results": {"notes": ["Relaxing moves the nearest atoms: 4 O by between 1.17 Å inwards and 0.30 Å outwards. That counts only the distance from the site, and the whole move is up to 1.79 Å. The distances that shorten by 0.4 Å or more, to under 3.6 Å, are 1 O–O from 2.81 to 1.33 Å, 1 O–O from 2.66 to 1.36 Å, 1 In–O from 3.92 to 3.28 Å, 1 In–O from 4.26 to 3.33 Å, 1 O–V from 4.37 to 3.55 Å, 1 O–O from 2.68 to 2.22 Å and 2 more, which may include new bonds.", "The crystal's gap in r²SCAN is 1.98 eV, and the vacancy leaves 1.0 empty states in it, about 1.4 eV above the valence band. Its filled levels lie up to about 0.2 eV above the valence band.", "A learned potential (PET-OMat) gave DFT its first guess. It also pushed the atoms around this vacancy to look for other minima, and the lowest that it reached in that way led DFT to the form that counts. Such a search can miss a still lower one. Six further starting structures for DFT had a new bond or two between the vacancy's anions. Those gave no clearly lower form. Also relaxed: the same site from a starting structure with bonded anions, 0.08 eV higher (its largest move is O's 1.53 Å and its shortest new contact is O–O at 1.30 Å); the same site from a starting structure with bonded anions, 0.73 eV higher (its largest move is O's 1.46 Å, its shortest new contact is O–O at 1.33 Å and its highest filled level lies about 0.6 eV above the valence band); the same site from a starting structure with bonded anions, 0.91 eV higher (its largest move is O's 1.22 Å, its shortest new contact is O–O at 1.30 Å and its highest filled level lies about 0.4 eV above the valence band); the same site from a starting structure with bonded anions, 0.98 eV higher; the same site from a starting structure with bonded anions, 1.81 eV higher; the same site from the undistorted crystal, 2.57 eV higher.", "The remaining notes are on the crystal's structure and ground state.", "The crystal lies 57 meV per atom above another structure of this formula, a measured one (COD 2106117) in space group Cmcm."]}, "run_times": {"this_property": ["The learned potential PET-OMat, relaxations of a supercell with a vacancy (95 atoms, 1 defect position): 2.1 min on 16 vCPUs (AMD EPYC).", "r²SCAN relaxation in a fixed cell, 17 runs (9 k-points): from 65 s (96 atoms, 6 steps) to 4.0 min (95 atoms, spin-polarised, 11 steps) on 16 vCPUs (AMD EPYC), summing to 43 min.", "r²SCAN single point, 19 runs (95 atoms, spin-polarised): from 58 s to 2.5 min (both of those: 9 k-points) on 16 vCPUs, summing to 28 min.", "r²SCAN single point, 2 runs (12 atoms): 8 s (72 k-points) and 11 s (128 k-points) on 4 vCPUs (AMD EPYC).", "Together these used 20 vCPU-hours.", "Its runs, timed or not, include those on the perfect crystal, but not any shared ones behind its element's energy."]}}